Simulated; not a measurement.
{"formula": "Ba2GaSe4", "space_group": "P2_1/m", "property": "band gap", "method": {"name": "HSE06, without phonons or spin–orbit coupling", "program": "dft", "known_error": "In our tests HSE06 closed several narrow gaps, of up to 0.3 eV, and an optical one of 0.75 eV. A zero can also be false where the real crystal has a lower symmetry."}, "notes": ["The calculation keeps the crystal's symmetry, so it could miss a gap that needs orbitals or charges to order, or atoms to pair."], "caution": "The crystal's structure or ground state is in some doubt; see the notes after the results.", "structure": {"cell": {"a": 7.438, "b": 6.273, "c": 9.374, "beta": 107.97}, "sites": [["Ba", "2e", 0.2127, 0.25, 0.4276], ["Ba", "2e", 0.2699, 0.25, 0.9457], ["Ga", "2e", 0.7471, 0.25, 0.8061], ["Se", "2e", 0.8895, 0.25, 0.069], ["Se", "2e", 0.9258, 0.25, 0.6344], ["Se", "4f", 0.5077, 0.013, 0.269]], "relaxed_in": "r²SCAN+rVV10", "starting_structure": "a calculated one from the Alexandria database"}, "values": {"band_gap_eV": 0.0}, "measured": ["Measured on Ba2GaSe4 (P21/c): band gap 1.63 eV (UV/vis/NIR diffuse reflectance)."], "ground_state": {"method": "r²SCAN+rVV10", "program": "dft", "energy_above_hull_meV_per_atom": 35, "band_gap_eV": 0.0, "magnetic_order": "none"}, "notes_on_the_results": {"notes": ["The remaining notes are on the crystal's structure and ground state.", "The crystal lies 35 meV per atom above another structure of this formula, one from the Materials Project in space group P2_1/c."]}, "run_times": {"this_property": ["HSE06 single point with band energies (14 atoms, 50 k-points, bands at 11 k-points): 29 s on 32 vCPUs (AMD EPYC)."]}}